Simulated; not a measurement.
{"formula": "La16Ni8O33", "space_group": "I-4", "property": "surface energy and work function", "of": {"face": "(0 0 1)", "terminations": ["O, with 4 O at 1.01 Å beneath it as cut", "4 O, with 4 La at 0.36 Å beneath it as cut"]}, "method": {"name": "r²SCAN on a slab", "program": "dft", "known_error": "In our r²SCAN tests on four faces of Fe and Ni, work functions were 0.25 to 1.0 eV too low, and Fe's mean surface energy matched measurement; other magnets' are untested."}, "notes": ["The slab was started in the crystal's magnetic order, and no other was tried at the face.", "The surface stress is rough: in our test on one face of a metal, it went from 0.8 to 1.9 N/m with the mesh and the thickness.", "The moments are sizes, for each element's outermost atoms, however deep those lie. Each is within a sphere whose radius is about 0.4 of its atom's shortest bond, so a change in that bond at the face changes the value by that alone.", "The cut breaks 16.6 La–O (2.32 to 2.45 Å) bonds per nm², for the two new faces together.", "The slab's two sides differ, so its energy and stress are their means, and any pair of numbers is in the order of the terminations.", "The slab's atoms weren't shaken in DFT, so any distortion that orders the orbitals at the face may have been missed. In our tests with a U on six faces whose ions have a choice of orbitals, shaking lowered two surface energies, by 12 and 23%.", "The slab is bare and stoichiometric. A learned potential (PET-OMat) chose its cut and starting positions, from which r²SCAN relaxed it, with its middle held. A reconstruction may have been missed, and no other thickness was tried.", "The remaining notes are on the crystal's structure and ground state.", "Without a U, r²SCAN can turn an insulating oxide or halide with moments into a metal.", "r²SCAN can give a metal moments that are too large, or that the real one lacks, and can choose the wrong order."], "caution": "Some of these results are doubtful; see the notes after them.", "structure": {"cell": {"a": 7.75, "c": 25.203}, "sites": [["La", "8g", 0.0018, 0.2559, 0.4443], ["La", "8g", 0.0073, 0.2447, 0.306], ["La", "8g", 0.0044, 0.2491, 0.8069], ["La", "8g", 0.01, 0.7551, 0.9466], ["Ni", "8g", 0.0005, 0.7471, 0.1258], ["Ni", "8g", 0.0011, 0.2509, 0.6237], ["O", "2a", 0, 0, 0], ["O", "4e", 0, 0, 0.1204], ["O", "4e", 0, 0, 0.3723], ["O", "4f", 0, 0.5, 0.1374], ["O", "4f", 0, 0.5, 0.6267], ["O", "8g", 0.0143, 0.3068, 0.0417], ["O", "8g", 0.025, 0.2476, 0.5384], ["O", "8g", 0.0237, 0.748, 0.7131], ["O", "8g", 0.0223, 0.7661, 0.2134], ["O", "8g", 0.2461, 0.2539, 0.8801], ["O", "8g", 0.2526, 0.2501, 0.1309]], "relaxed_in": "r²SCAN", "starting_structure": "a calculated one from the Materials Project", "slab": {"atoms": 57, "thickness_A": 12.6, "surface_cell": {"a": 7.75, "b": 7.75, "gamma": 90.0}}}, "values": {"mean_surface_energy_J_per_m2": 1.18, "work_function_eV": [3.97, 2.53], "mean_tensile_surface_stress_averaged_over_directions_N_per_m": 2.4, "outer_atoms_move_out_from_slab_middle_A": [{"O": 0.17}, {"O": 0.06}], "moment_within_spheres_of_topmost_atoms_μB": [{"Ni": {"least": 1.02, "greatest": 1.52}}, {"Ni": 1.51}], "their_moment_within_spheres_in_the_crystal_μB": [{"Ni": 1.4}, {"Ni": 1.4}]}, "ground_state": {"method": "r²SCAN", "program": "dft", "energy_above_hull_meV_per_atom": 10, "magnetic_order": "ferrimagnetic", "kind_of_order_is_decided_in_this_method": false}, "notes_on_the_results": {"notes": ["Relaxing moves La atoms by up to 1.1 Å, so the values are of a face that has rearranged, and may no longer end as it was cut.", "In r²SCAN+U (U = 2.4 eV on Ni) the crystal is a metal. Here it's relaxed and cut without the U, which our slabs keep only for closed shells, or for magnets with a clear gap. The slab's d or f electrons may still have settled in other orbitals than the crystal's, which isn't checked directly.", "Another cut of this face gives 1.09 J/m², as the mean of its two sides.", "The remaining notes are on the crystal's structure and ground state.", "Its opposed Ni moments are equal, as in an antiferromagnet, and it counts as ferrimagnetic only because the cell that was calculated lacks the symmetry that relates their sites in the structure that is given.", "In its magnetic order, a distortion shifts atoms by up to 0.03 Å, which is averaged out in the structure that is given."]}, "run_times": {"this_property": ["The learned potential PET-OMat, first guess at the structure, which DFT may not use (57 atoms): 17 s on 4 vCPUs (AMD EPYC).", "The learned potential PET-OMat, screening and relaxations of candidate slabs, 5 runs: from 14 s (at most 96 atoms) to 8.4 min (at most 200 atoms, 9 faces) on 16 vCPUs, summing to 15 min.", "r²SCAN relaxation in a fixed cell, 4 runs (spin-polarised, cell with vacuum): from 10 min (57 atoms, 25 k-points, 12 steps) to 23 min (114 atoms, 15 k-points, 7 steps) on 16 vCPUs (Intel Xeon), summing to 67 min.", "r²SCAN relaxation in a fixed cell, 2 runs (114 atoms, 15 k-points, spin-polarised, cell with vacuum): 7.1 min (7 steps) and 18 min (9 steps) on 32 vCPUs.", "r²SCAN single point, 6 runs (spin-polarised): from 5.4 min (57 atoms, 336 k-points) to 17 min (114 atoms, 28 k-points, cell with vacuum) on 32 vCPUs, summing to 66 min.", "r²SCAN single point (57 atoms, 252 k-points, spin-polarised): 20 s on one H100 GPU.", "r²SCAN single point, 2 runs (57 atoms, 49 k-points, spin-polarised, cell with vacuum): 8.8 to 9.0 min each on 16 vCPUs (Intel Xeon).", "r²SCAN single point with band energies (57 atoms, 49 k-points, bands at 20 k-points, spin-polarised, cell with vacuum): 9.4 min on 16 vCPUs (Intel Xeon).", "r²SCAN single point with band energies (114 atoms, 28 k-points, bands at 17 k-points, spin-polarised, cell with vacuum): 21 min on 32 vCPUs (Intel Xeon).", "Together these used 89 vCPU-hours and 20 s of an H100.", "These runs were for 6 cuts of its faces together."]}}